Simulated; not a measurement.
{"formula": "Cu2AlS3", "space_group": "Imm2", "property": "phonon-limited electrical resistivity", "method": {"name": "Harmonic phonons and their coupling to the electrons by linear response in r²SCAN, without spin–orbit coupling, and then the Boltzmann equation, whose result our own script scales to the converged plasma energy", "program": "dft", "known_error": "In our tests it gave 0.35 to 1.6 times the measured resistivities of 37 compounds, and typically 0.85 times."}, "notes": ["The mesh of phonons stands for a supercell 11 Å wide. The electrons' smearing of 0.4 eV, with which the phonons were calculated, can hide a weak charge-density wave. For the sums over the Fermi surface, the phonons and their coupling were interpolated onto a much denser mesh.", "The resistivity that is given without an axis is the inverse of the conductivity's mean over directions, the mean free path is a mean too, and the plasma energy a root mean square.", "In our tests on 20 superconductors, λ in r²SCAN was typically 1.5 times the value inferred from experiment."], "caution": "Some of these results are doubtful; see the notes after them.", "structure": {"cell": {"a": 3.652, "b": 11.151, "c": 5.334}, "sites": [["Cu", "4d", 0, 0.3305, 0], ["Al", "2a", 0, 0, 0.016], ["S", "2b", 0, 0.5, 0.2587], ["S", "4d", 0, 0.1669, 0.2526]], "relaxed_in": "r²SCAN", "starting_structure": "a calculated one from the Alexandria database"}, "values": {"resistivity_300K_microohm_cm": 39, "resistivity_by_axis_300K_microohm_cm": {"a": 25, "b": 58, "c": 49}, "resistivity_rise_300K_percent_per_K": 0.38, "resistivity_77K_microohm_cm": 5.8, "resistivity_of_8nm_wire_along_best_of_three_axes_300K_microohm_cm": 38, "current_weighted_mean_free_path_300K_nm": 6.7, "drude_lifetime_300K_fs": 20, "electronic_thermal_conductivity_by_wiedemann_franz_300K_W_per_m_K": 19, "plasma_energy_eV": 2.5, "plasma_energy_by_axis_eV": {"a": 3.1, "b": 2.1, "c": 2.3}, "root_mean_square_fermi_speed_1e6_m_per_s": 0.28, "states_of_both_spins_at_fermi_level_per_eV_per_atom": 0.58, "electron_phonon_coupling_lambda": 0.25, "transport_electron_phonon_coupling": 0.24, "phonon_energy_below_which_half_of_the_transport_coupling_lies_meV": 14, "phonon_energy_below_which_half_of_the_resistivity_at_77K_lies_meV": 11}, "ground_state": {"method": "r²SCAN", "program": "dft", "energy_above_hull_meV_per_atom": 4, "magnetic_order": "none"}, "notes_on_the_results": {"notes": ["The density of states is averaged over much less than 0.1 eV, and a mean over that range differs from it.", "In μΩ cm, the resistivity is 1207 times the transport coupling, λ_tr, over the square of the plasma energy in eV, times 0.92 for how fully 300 K excites the phonons, and times 0.94 for the rest: the current favours the states that scatter least, and the bands change within kT of the Fermi level. The rise with temperature and the value at 77 K are by Ziman's formula, which at 77 K lay 10 to 80% above the full Boltzmann equation in our tests.", "The wire is a square one along a, the best of three directions at right angles, whose walls scatter every electron diffusely. Wires in other directions may differ: in our two tests on cubic metals, they gave up to 7% more in NiAl, and about twice as much in ReO₃.", "The mean free path isn't scaled to the converged plasma energy, and its convergence with the mesh for the Fermi surface wasn't checked. With an eighth of the points on the mesh for the Fermi surface, the resistivity comes out within 1%, and the wire's differs by under 1%. The full mesh's density of states is within 3% of the converged one. The phonons' own mesh wasn't refined. The phonons were calculated directly at none of the wavevectors that would double the primitive cell, so an instability there could be missed."]}, "run_times": {"this_property": ["r²SCAN single point, 2 runs (6 atoms): 6 s (96 k-points) and 27 s (960 k-points) on 4 vCPUs (Intel Xeon).", "r²SCAN relaxation (6 atoms, 360 k-points, 2 steps): 15 s on 4 vCPUs (Intel Xeon).", "r²SCAN DFPT electron–phonon coupling with its ground state, Boltzmann resistivity and Eliashberg equations (6 atoms, 405 k-points, 15-point q-mesh, 7,680-point fine k- and q-mesh): 58 min on 60 vCPUs (Intel Xeon).", "Together these used 58 vCPU-hours."]}}